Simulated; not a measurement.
{"formula": "MgZnO2", "space_group": "Pmc2_1", "property": "a dopant's or impurity's charge states, levels and formation energy", "of": {"defect": "Mo on Zn's site"}, "series": ["Guests on Zn's site in MgZnO2 (Pmc2_1)", "Mo on Zn's site in different crystals"], "results": {"r²SCAN": {"method": {"name": "r²SCAN supercell at one k-point, searched from several starting structures in PBEsol, corrected for its size, and set against HSE06's band edges, with the energies of the states that are stable or nearly so from a larger supercell of 160 atoms", "program": "VASP 6.6.1 for the supercells and the alignment of the band edges, and our DFT code for the host's permittivities, gap in HSE06 and competing phases, with our own scripts for the search, the relaxations and the size correction", "known_error": "As it's run here, against 33 measured levels of 4d and 5d metals on a site (21 in Si or Ge), this method was 0.18 eV off on average, or 14% of the gap (35% at worst), and mostly too high, where guessing mid-gap is 26% off. Any that it didn't find in the gap (5) count as at its edge. That passed our mark. The tests of the method as it's run here weren't blind: the calculation, and our rules for which values count, were refined after results on those cases had been seen, though nothing was fitted to them. Formation energies were checked only for 8 interstitial 3d metals in Si, and were 0.43 eV (16%) from measured ones on average, and mostly too low.", "formation_energies": "They are VASP's, all lowered by 0.11 eV, which is our DFT code's difference from it on single points at a charge of +2, each with its own elements. That is because VASP's PAW files here are lighter. At a charge of +4 the shifted energy still lies about 0.11 eV above our DFT code's."}, "values": {"host_band_gap_in_HSE06_eV": 3.87, "stable_charges": [4, 3, 2, 1], "further_charges_may_be_stable": true, "transition_levels": [{"charges": "+4/+3", "above_valence_band_eV": 0.42, "below_conduction_band_eV": 3.44}, {"charges": "+3/+2", "above_valence_band_eV": 1.34, "below_conduction_band_eV": 2.52}, {"charges": "+2/+1", "above_valence_band_eV": null, "below_conduction_band_eV": null}], "formation_energy_with_fermi_level_at_valence_band_top_eV": {"+4": -5.41, "+3": -4.99, "+2": -3.65, "+1": null}, "formation_energy_with_fermi_level_in_mid_gap_eV": 0.22, "growth_for_these_energies": {"favours_the_defect": "most", "chemical_potentials_from_elements_at_0_K_eV": {"Mo": -0.15, "Zn": -0.05}, "in_equilibrium_with": ["the phases into which the crystal would decompose, in its place", "solid MoZn₃ from OQMD", "solid ZnO from the Materials Project", "solid MgZnMo₃O₈ from our own calculations", "solid MgO from the Materials Project"]}, "unpaired_electrons": {"+4": 0, "+3": 1, "+2": 2}, "capture_of_a_carrier": {"charge_before": 3, "captures": "electron", "zero_phonon_line_eV": 2.52, "relaxation_energy_eV": 0.99, "mean_phonon_energy_meV": 81, "huang_rhys_factor": null, "classical_barrier_to_nonradiative_capture_eV": 0.59, "emission_peak_if_radiative_eV": 1.53, "emission_width_at_300_K_eV": 0.7}}, "bader_charges": {"method": "Bader's partition of r²SCAN's density in our DFT code, on VASP's structures and spins, in units of e. They are usually much smaller than formal charges.", "by_the_cell's_charge": {"+4": {"guest": 2.82, "atom_that_it_replaces": 1.27, "nearest_neighbours": [{"element": "O", "count": 5, "mean_charge": -1.25, "in_the_perfect_crystal": -1.5}]}, "+3": {"guest": 2.52, "atom_that_it_replaces": 1.27, "nearest_neighbours": [{"element": "O", "count": 5, "mean_charge": -1.33, "in_the_perfect_crystal": -1.5}]}, "+2": {"guest": 2.16, "atom_that_it_replaces": 1.27, "nearest_neighbours": [{"element": "O", "count": 4, "mean_charge": -1.37, "in_the_perfect_crystal": -1.5}]}}}, "second_code": {"method": "Our DFT code repeated the stable states in r²SCAN as single points on VASP's structures and spins, with its own PAW files and its own energies of the elements. It then searched each for a lower electronic state, with the spin free and the atoms held. The structures, the band edges, any change in a larger supercell and any hydrogen-like estimate are taken from the first calculation, so those aren't checked.", "levels_above_valence_band": {"(+4/+3)": {"VASP_eV": 0.42, "dft_eV": 0.47, "difference_as_percent_of_the_gap": 1.2}, "(+3/+2)": {"VASP_eV": 1.34, "dft_eV": 1.41, "difference_as_percent_of_the_gap": 1.7}}, "formation_energy_from_the_elements_in_mid_gap": {"VASP_eV": 0.23, "dft_eV": 0.12, "difference_as_percent": -49.4}, "search_by_charge": {"+4": "It found no state more than 0.05 eV lower.", "+3": "It found no state more than 0.05 eV lower.", "+2": "It found no state more than 0.05 eV lower."}}, "g0w0": {"method": "Our DFT code ran G₀W₀ from r²SCAN, without spin–orbit coupling, on the host's own cell, with a k-mesh of 4×3×3, and on the defect's closed shells, with the supercell's 64 sites and one k-point. A closed shell's quasiparticle gives the level with the atoms held, and our own code corrects that for the cell's size, taking its charge as a point. VASP's energy of the relaxation that follows is added where an electron leaves, and subtracted where one arrives. A level that takes several electrons at once is the mean of its steps. These levels weren't converged in the cell's size or checked against measurements, and a d or f level can depend strongly on the functional from which G₀W₀ starts.", "host's_gap_eV": 4.8, "levels": {"(+4/+3)": {"r²SCAN's_level_as_percent_of_HSE06's_gap": 11, "G₀W₀'s_level_above_its_valence_band_eV": 0.58, "as_percent_of_its_gap": 12, "steps": [{"from_charge": 4, "to_charge": 3, "G₀W₀'s_level_with_the_atoms_held_eV": 1.35, "r²SCAN's_relaxation_energy_in_the_first_supercell_eV": 1.02, "change_in_a_larger_supercell_eV": 0.26}]}}}}, "HSE06": {"method": {"name": "HSE06 supercell at one k-point, with the atoms relaxed from where r²SCAN left them after a search in PBEsol, and corrected for its size, with r²SCAN's changes of energy in a larger supercell of 160 atoms", "program": "Our DFT code, after the semilocal runs in VASP 6.6.1, with our own scripts for the search, the relaxations and the size correction", "known_error": "As it's run here, against 33 measured levels of 4d and 5d metals on a site (21 in Si or Ge), this method was 0.12 eV off on average, or 10% of the gap (32% at worst), and mostly too high, where guessing mid-gap is 26% off. Any that it didn't find in the gap (6) count as at its edge. That passed our mark. The tests of the method as it's run here weren't blind: the calculation, and our rules for which values count, were refined after results on those cases had been seen, though nothing was fitted to them."}, "values": {"host_band_gap_eV": 3.87, "stable_charges": null, "transition_levels": [{"charges": "+4/+3", "above_valence_band_eV": 0.24, "below_conduction_band_eV": 3.62}, {"charges": "+3/+2", "above_valence_band_eV": 1.3, "below_conduction_band_eV": 2.57}, {"charges": "+2/+1", "above_valence_band_eV": null, "below_conduction_band_eV": null}, {"charges": "+1/0", "above_valence_band_eV": null, "below_conduction_band_eV": null}], "capture_of_a_carrier": {"charge_before": 3, "captures": "electron", "zero_phonon_line_eV": 2.57, "relaxation_energy_eV": 1.07, "mean_phonon_energy_meV": 84, "huang_rhys_factor": null, "classical_barrier_to_nonradiative_capture_eV": 0.52, "emission_peak_if_radiative_eV": 1.5, "emission_width_at_300_K_eV": 0.74}}}, "DD-RSH-CAM": {"method": {"name": "DD-RSH-CAM supercell at one k-point, with the atoms relaxed from where r²SCAN left them after a search in PBEsol, and corrected for its size, with r²SCAN's changes of energy in a larger supercell of 160 atoms", "program": "Our DFT code, after the semilocal runs in VASP 6.6.1, with our own scripts for the search, the relaxations and the size correction", "known_error": "As it's run here, against 31 measured levels of 4d and 5d metals on a site (21 in Si or Ge), this method was 0.17 eV off on average, or 13% of the gap (32% at worst), and mostly too high, where guessing mid-gap is 25% off. Any that it didn't find in the gap (6) count as at its edge. That passed our mark. It gave no value for 2 more. The tests of the method as it's run here weren't blind: the calculation, and our rules for which values count, were refined after results on those cases had been seen, though nothing was fitted to them."}, "values": {"host_band_gap_eV": 5.73, "stable_charges": null, "transition_levels": [{"charges": "+4/+3", "above_valence_band_eV": 1.18, "below_conduction_band_eV": 4.56}, {"charges": "+3/+2", "above_valence_band_eV": 2.31, "below_conduction_band_eV": 3.42}, {"charges": "+2/0", "above_valence_band_eV": null, "below_conduction_band_eV": null}], "capture_of_a_carrier": {"charge_before": 3, "captures": "electron", "zero_phonon_line_eV": 3.42, "relaxation_energy_eV": 1.2, "mean_phonon_energy_meV": 94, "huang_rhys_factor": null, "classical_barrier_to_nonradiative_capture_eV": 1.03, "emission_peak_if_radiative_eV": 2.22, "emission_width_at_300_K_eV": 0.81}}}}, "agreement": "This defect has no settled list of stable charges in HSE06 or DD-RSH-CAM, so the functionals aren't compared on those, or on whether it has donor or acceptor levels. Of the levels that can be compared, (+4/+3) differs most: r²SCAN, HSE06 and DD-RSH-CAM put it 11%, 6% and 21% of the way up their gaps, and differ by 15% of the gap. Levels that aren't settled in r²SCAN, HSE06 and DD-RSH-CAM are left out of this comparison, and may differ more. These results aren't independent: the hybrids start from r²SCAN's structures and spins, or from each other's, and try no other charge, and r²SCAN takes HSE06's band edges.", "formation_energy_from_the_elements_in_mid_gap": {"about": "The guest comes from its element at 0 K, and any atom that it replaces returns to its own, so no compound limits their chemical potentials. The Fermi level is in the middle of HSE06's gap, and each method has its own lowest charge there. The elements have r²SCAN's structures and magnetic orders in each method, but for weak moments and moves worth under 0.05 eV, and any change that r²SCAN found in a larger supercell is added in each. Unless it's noted otherwise, the r²SCAN and rev-vdW-DF2 values are VASP's, shifted by our DFT code's difference from it on single points in r²SCAN. The HSE06 value comes from the same code and supercells as its levels, with no dispersion forces. The rev-vdW-DF2 value comes from single points in VASP on r²SCAN's structures and spins, at each charge within 0.5 eV of the lowest in r²SCAN. HSE06's and rev-vdW-DF2's formation energies haven't been checked against measurements.", "r²SCAN": {"program": "VASP, shifted towards our DFT code", "charge": 2, "energy_eV": 0.12}, "HSE06": {"no_value": "It isn't settled in this method."}, "rev-vdW-DF2": {"program": "VASP, shifted towards our DFT code", "charge": 2, "energy_eV": 0.44}, "agreement": {"on_the_sign": "they agree", "spread_eV": 0.32, "spread_as_percent_of_the_mean_size": 114}}, "explaining_quantities": {"about": "These are for the first supercell, and the charges that came out stable, except those whose energy is only an estimate. Each functional relaxes from the last one's structure, and stops once it's predicted to gain under 8 meV more (16 in r²SCAN, after its first step), so distances may be a few hundredths of an Å off its own minimum, or still the last one's. One k-point can split bonds that should be equal, by as much as 6% for a soft centre in a narrow gap, and so a splitting of that size doesn't show a real distortion. A guest's move off its site may be false too. Orbitals are Kohn–Sham ones at the supercell's one k-point, which misses the band edges, and count from that functional's own valence-band top with no correction for the cell's charge, so they aren't transition levels. The nearest atoms needn't all be bonded.", "host_band_edges_on_r²SCAN's_structure_with_the_mean_potentials_aligned": {"r²SCAN": {"valence_band_top_eV": 0.0, "conduction_band_bottom_eV": 2.66}, "HSE06": {"valence_band_top_eV": -0.92, "conduction_band_bottom_eV": 2.95}}, "host_static_permittivity_in_r²SCAN_principal_values": [6.5, 6.9, 7.7], "r²SCAN": {"moments_and_shares": "within VASP's atomic spheres", "nearest_atoms_of_the_replaced_atom_Å": {"O": [1.97, 1.98, 1.98, 1.99]}, "by_charge": {"+4": {"nearest_atoms_Å": {"O": [1.8, 1.81, 1.81, 1.84, 2.15]}, "guest_off_its_site_Å": 0.24, "largest_move_of_a_host_atom_Å": 0.78, "the_cell's_moment_μB": 0, "highest_filled_orbital": {"eV": -0.23, "percent_on_the_guest": 0}, "lowest_empty_orbital": {"eV": 1.23, "percent_on_the_guest": 74}}, "+3": {"nearest_atoms_Å": {"O": [1.8, 1.88, 1.89, 2.01, 2.16]}, "guest_off_its_site_Å": 0.28, "largest_move_of_a_host_atom_Å": 0.73, "the_cell's_moment_μB": 1, "moment_on_the_guest_μB": 0.83, "highest_filled_orbital": {"eV": 0.82, "percent_on_the_guest": 72}, "lowest_empty_orbital": {"eV": 1.61, "percent_on_the_guest": 74}}, "+2": {"nearest_atoms_Å": {"O": [1.93, 1.93, 1.93, 2.06]}, "guest_off_its_site_Å": 0.29, "largest_move_of_a_host_atom_Å": 0.34, "the_cell's_moment_μB": 2, "moment_on_the_guest_μB": 1.65, "highest_filled_orbital": {"eV": 1.22, "percent_on_the_guest": 72}, "lowest_empty_orbital": {"eV": 3.24, "percent_on_the_guest": 27}}}}, "HSE06": {"moments_and_shares": "Hirshfeld's and Voronoi's, in our DFT code", "nearest_atoms_of_the_replaced_atom_Å": {"O": [1.97, 1.98, 1.98, 1.99]}, "by_charge": {"+4": {"is_settled": false, "nearest_atoms_Å": {"O": [1.79, 1.79, 1.8, 1.82, 2.14]}, "guest_off_its_site_Å": 0.23, "largest_move_of_a_host_atom_Å": 0.79, "the_cell's_moment_μB": 0, "highest_filled_orbital": {"eV": -0.24, "percent_on_the_guest": 0}, "lowest_empty_orbital": {"eV": 2.66, "percent_on_the_guest": 60}}, "+3": {"is_settled": false, "nearest_atoms_Å": {"O": [1.8, 1.87, 1.87, 1.98, 2.14]}, "guest_off_its_site_Å": 0.27, "largest_move_of_a_host_atom_Å": 0.76, "the_cell's_moment_μB": 1, "moment_on_the_guest_μB": 0.79, "highest_filled_orbital": {"eV": 0.86, "percent_on_the_guest": 58}, "lowest_empty_orbital": {"eV": 3.12, "percent_on_the_guest": 61}}, "+2": {"is_settled": false, "nearest_atoms_Å": {"O": [1.9, 1.91, 1.91, 2.04]}, "guest_off_its_site_Å": 0.31, "largest_move_of_a_host_atom_Å": 0.35, "the_cell's_moment_μB": 2, "moment_on_the_guest_μB": 1.59, "highest_filled_orbital": {"eV": 1.37, "percent_on_the_guest": 60}, "lowest_empty_orbital": {"eV": 4.5, "percent_on_the_guest": 6}}, "0": {"is_settled": false, "nearest_atoms_Å": {"O": [1.96, 2.09, 2.09, 2.29]}, "guest_off_its_site_Å": 0.36, "largest_move_of_a_host_atom_Å": 0.33, "the_cell's_moment_μB": 4, "moment_on_the_guest_μB": 2.86, "highest_filled_orbital": {"eV": 3.51, "percent_on_the_guest": 38}, "lowest_empty_orbital": {"eV": 4.72, "percent_on_the_guest": 3}}}}, "DD-RSH-CAM": {"moments_and_shares": "Hirshfeld's and Voronoi's, in our DFT code", "nearest_atoms_of_the_replaced_atom_Å": {"O": [1.98, 1.98, 1.98, 1.99]}, "by_charge": {"+4": {"is_settled": false, "nearest_atoms_Å": {"O": [1.77, 1.78, 1.78, 1.79, 2.14]}, "guest_off_its_site_Å": 0.22, "largest_move_of_a_host_atom_Å": 0.81, "the_cell's_moment_μB": 0, "highest_filled_orbital": {"eV": -0.27, "percent_on_the_guest": 0}, "lowest_empty_orbital": {"eV": 4.74, "percent_on_the_guest": 60}}, "+3": {"is_settled": false, "nearest_atoms_Å": {"O": [1.77, 1.85, 1.85, 1.96, 2.12]}, "guest_off_its_site_Å": 0.26, "largest_move_of_a_host_atom_Å": 0.78, "the_cell's_moment_μB": 1, "moment_on_the_guest_μB": 0.81, "highest_filled_orbital": {"eV": 0.77, "percent_on_the_guest": 56}, "lowest_empty_orbital": {"eV": 5.22, "percent_on_the_guest": 62}}, "+2": {"is_settled": false, "nearest_atoms_Å": {"O": [1.9, 1.9, 1.9, 2.03]}, "guest_off_its_site_Å": 0.29, "largest_move_of_a_host_atom_Å": 0.36, "the_cell's_moment_μB": 2, "moment_on_the_guest_μB": 1.63, "highest_filled_orbital": {"eV": 1.29, "percent_on_the_guest": 58}, "lowest_empty_orbital": {"eV": 6.39, "percent_on_the_guest": 4}}, "0": {"is_settled": false, "nearest_atoms_Å": {"O": [2.0, 2.09, 2.09, 2.42]}, "guest_off_its_site_Å": 0.34, "largest_move_of_a_host_atom_Å": 0.29, "the_cell's_moment_μB": 4, "moment_on_the_guest_μB": 3.1, "highest_filled_orbital": {"eV": 3.89, "percent_on_the_guest": 51}, "lowest_empty_orbital": {"eV": 6.62, "percent_on_the_guest": 3}}}}}, "structure": {"host": {"relaxed_in": "r²SCAN", "relaxed_by": "our DFT code", "cell": {"a": 3.265, "b": 5.614, "c": 5.153}, "sites": [["Mg", "2a", 0, 0.1706, 0], ["Zn", "2b", 0.5, 0.333, 0.5002], ["O", "2a", 0, 0.1638, 0.6163], ["O", "2b", 0.5, 0.3324, 0.1146]], "starting_structure": "an ordered model of a disordered alloy, made by putting other elements into a structure from the Materials Project or the Crystallography Open Database and relaxing it with the learned potential PET-OMat"}, "defect_in_r²SCAN": {"supercell_vectors_Å": [[-6.529, 5.614, 5.153], [-6.529, 5.614, -5.153], [-6.529, -5.614, 5.153]], "the_16_nearest_atoms_from_the_guest_by_charge_Å": {"+4": [["O", 0.01, 1.8, 0.14], ["O", -1.55, -0.9, 0.26], ["O", 1.56, -0.9, 0.26], ["O", 0.01, -0.12, -1.84], ["O", 0.01, 0.06, 2.14], ["Mg", -1.68, -0.92, 2.41], ["Mg", 1.7, -0.92, 2.41], ["Zn", 0.0, 1.99, 2.55], ["Mg", -1.71, 2.9, -0.29], ["Mg", 1.73, 2.9, -0.29], ["Mg", -1.64, -2.95, -0.29], ["Mg", 1.65, -2.95, -0.29], ["Mg", -1.7, -0.94, -2.81], ["Mg", 1.72, -0.94, -2.81], ["Zn", -3.48, 0.13, -0.32], ["Zn", 3.49, 0.13, -0.32]], "+3": [["O", 0.0, 1.8, 0.11], ["O", 1.57, -1.01, 0.22], ["O", -1.58, -1.01, 0.22], ["O", 0.0, -0.08, -2.01], ["O", 0.0, -0.03, 2.16], ["Mg", -1.7, -1.02, 2.31], ["Mg", 1.7, -1.02, 2.31], ["Zn", 0.0, 1.89, 2.55], ["Mg", 1.72, 2.83, -0.34], ["Mg", -1.73, 2.82, -0.34], ["Mg", 1.66, -0.99, -2.81], ["Mg", -1.67, -0.99, -2.8], ["Mg", 1.63, -2.99, -0.33], ["Mg", -1.64, -2.99, -0.33], ["Zn", -3.41, 0.01, -0.33], ["Zn", 3.41, 0.01, -0.33]], "+2": [["O", -1.64, -0.96, 0.3], ["O", 0.0, 1.91, 0.25], ["O", 1.65, -0.95, 0.3], ["O", 0.0, 0.0, -2.06], ["O", 0.0, 0.0, 2.53], ["Mg", -1.71, -0.96, 2.35], ["Mg", 1.71, -0.96, 2.35], ["Zn", 0.0, 1.98, 2.38], ["Mg", -1.68, 2.87, -0.34], ["Mg", 1.68, 2.87, -0.34], ["Mg", -1.65, -2.89, -0.34], ["Mg", 1.65, -2.89, -0.34], ["Zn", -3.38, 0.05, -0.34], ["Zn", 3.38, 0.05, -0.34], ["Mg", -1.63, -0.9, -2.88], ["Mg", 1.63, -0.9, -2.88]]}}}, "notes": {"on all the methods": ["Charges from +4 to 0 were calculated, in a supercell of 64 atoms whose images lie 10.0 Å apart. There, at one mean-value k-point, away from Γ, VASP relaxed 59 defect structures with PBEsol, and then, with r²SCAN, the best at each charge that the defect held. A relaxation stops, often at its first step in the second functional, once it is predicted to gain under 4 meV more in the first or 8 meV in the second (16 after its first step), and that gain is counted. One that runs out of steps may have up to 50 meV left. The size correction (after Kumagai and Oba) uses a static permittivity of 6.5 to 7.7 by axis. Of the structures in PBEsol, 28 began from random distortions, at charges of +4, +3 and +2. Where PBEsol left other forms near the best there, the lowest few were relaxed in r²SCAN too. Last, four in PBEsol began from the best structure of a nearby charge. That stage found no clearly lower state that is counted. Since the first supercell's size can decide between close structures, two more of them, at charges of +4 and +2, were relaxed in r²SCAN in a larger one too. No clearly lower state came of that.", "Only the nearest neighbours are listed, so longer bonds may be left out.", "Every value leaves out spin–orbit coupling, which in r²SCAN hardly changes the host's gap.", "The host was relaxed with its symmetry kept. On a coarser k-mesh that both codes took, VASP's gap with the supercell's PAW files differs from our DFT code's in HSE06 by −0.040 eV (−1.0%), and in DD-RSH-CAM by −0.059 eV (−1.0%). The conduction-band bottom is set by our DFT code's gap, so depths below it from VASP's cells would change by as much against VASP's own.", "DD-RSH-CAM's share of exact exchange comes from the electronic permittivity in r²SCAN, and wasn't made self-consistent. Fitted to the screening in the random-phase approximation on r²SCAN's bands, its inverse range is 1.39 Å⁻¹.", "The search can still miss a lower structure. In 91 settled defects of a random sample, twelve further random starting structures at each charge that they held lowered the least energy at some Fermi level by over 0.1 eV in 11, in r²SCAN's first supercell. The median of those falls was 0.4 eV (17% of the gap), and the largest 1.9 eV. Counting unstable charges too, 27 of 424 states fell by over 0.1 eV. This record's values include no such further random structures.", "To scale any error here, 0.1 eV is 2.6% of this crystal's gap in HSE06. The tests and other runs of ours that the methods' notes cite mostly used earlier builds of the programs."], "on r²SCAN": ["Aligned by the mean electrostatic potential, HSE06's valence-band top lies 0.92 eV below r²SCAN's, and its conduction-band bottom 0.29 eV above r²SCAN's, whose gap is 2.66 eV with the supercell's settings. Unless it is said below, a deep level stays put while those edges move, so its depth changes by that edge's shift.", "With r²SCAN, VASP also relaxed the states that are stable or nearly so in a larger supercell, of 160 atoms whose images lie 13.1 Å apart, and corrected them likewise. That changed their energies by −0.73 eV at +4, −0.47 eV at +3 and −0.19 eV at +2. The results include those changes, while the structures are the first cell's. Any other charge takes the change of the nearest one that was repeated. Counting from the valence-band top, the first cell alone gave (+4/+3) at 0.17 eV; (+3/+2) at 1.06 eV; (+2/+1) not settled; (+1/0) not settled. A still larger cell might move (+4/+3), (+3/+2) and the formation energy by up to as much again, either way.", "The level (+2/+1) isn't given: a further electron may well be held like the one before it, but this method can't show how deeply. It isn't known whether the defect can turn negative.", "At a charge of +4, it has 5 O at 1.80 to 2.15 Å, where Zn had 4 O at 1.98 Å, and one O atom has moved 0.8 Å towards the defect's site. At a charge of +3, with one unpaired electron and 84% of the atoms' spin on one Mo, it has 5 O at 1.80 to 2.16 Å, where Zn had 4 O at 1.98 Å, and lies 0.3 Å off the site, and one O atom has moved 0.7 Å towards the defect's site. At a charge of +2, with two unpaired electrons and 89% of the atoms' spin on one Mo, it has 4 O at 1.93 to 2.06 Å, where Zn had 4 O at 1.98 Å, and lies 0.3 Å off the site.", "These energies put the crystal 51 meV per atom above its competing phases of other formulas, so it is taken as level with them, which narrows the chemical potentials' range or fixes them.", "At a charge of +3 the defect can capture an electron from the conduction-band bottom, which frees 2.52 eV. The atoms then move, by 4.0 amu^½ Å in mass-weighted distance, and give 0.99 eV to phonons, so the emission peaks at 1.53 eV. That relaxation includes its change of −0.05 eV from the first supercell to the larger one in r²SCAN, since that cell changed the two charges' energies unequally. Of the first supercell's 1.04 eV, 0.36 eV is the correction for the cell's size, mostly for the ions' polarisation beyond it. The motion and its forces are only those within the cell. By the forces that set off that motion, the phonons' mean energy is 81 meV. That makes the band 0.67 eV wide at half its height in the cold, and 0.70 eV at 300 K. The two states' parabolas cross 0.59 eV up, which is the classical barrier to capture without light. Any error in HSE06's gap passes into these energies. Stiff modes rule the phonons' mean energy, and far softer ones the atoms' motion, so that Huang–Rhys factor can't be trusted. This isn't the light of a transition within Mo's own d or f shells, which wasn't calculated. In our tests of an earlier version of this method in GaN, emission peaks were 0.15 to 0.9 eV too low, or 4 to 26% of its gap.", "Where Mo has a partly filled d or f shell, its levels are less sure, since r²SCAN misplaces such a shell. At a charge of 0 a state with two unpaired electrons lay lowest in PBEsol, but had some of its charge in a band. So the one that was kept, with no unpaired electrons, may be an excited state, and that charge more stable than it seems.", "Whether a charge more negative than +1 is stable isn't known, since that turns on an energy that this method can't give.", "These numbers aren't settled, and are only for information. With the Fermi level at the valence-band top, the formation energy came out at −0.03 eV or less at a charge of +1 and 3.75 eV or less at 0. A bound isn't a run's energy, but that of the next charge with a weakly bound carrier added.", "O₂ is taken as no richer than at 1000 K and 1 bar, and all else is at 0 K. With the Fermi level less than 1.82 eV above the valence-band top its energy is below zero, so it would form until it had pushed the Fermi level back. No growth is in equilibrium with so unstable a crystal. ", "The size correction reaches 5.7 eV in the first supercell, so the energy at a charge of +4, +3 and +2 is less sure. The level (+4/+3) lies inside r²SCAN's own valence band, and would leave the gap if it moved with that edge to HSE06's. HSE06 often makes so wide a gap too narrow, by a few tenths of an eV or, in the widest, by over 2 eV, so levels may lie further from one edge or both than is given, and one just inside the true gap may be missed. The edges' error also passes into the formation energies of charged states, and of those with a shallow or localised carrier.", "The chemical potentials rest on energies at 0 K in r²SCAN, by our DFT code, of the elements, the host and any competing phases, each relaxed within its symmetry and searched for lower magnetic states in small cells. Those phases were picked from lists of known and predicted crystals by earlier calculations and learned potentials' estimates, so one may have been missed. Unmeasured cells that seem to be only the host with a little of the guest weren't counted.", "The potentials depend on a compound of which our lists have no measured structure. If it isn't really so stable, the defect would usually cost less."], "on HSE06": ["Our DFT code then relaxed the perfect cell and six of the defect's structures in HSE06, on the same lattice. The perfect cell's atoms moved by up to 0.01 Å, which gained 0.01 eV, and the defect's structures were given the same moves beforehand. The valence-band top and the gap of 3.87 eV are HSE06's by our DFT code for the crystal's own cell, whose atoms were relaxed likewise, but on a k-mesh and with its symmetry kept. That hardly changed the gap.", "At each structure's end our DFT code searched for a lower electronic state, with the net spin free. The atoms were held in that search, so it can miss a state that is lower only once they have moved. At a charge of 0 the state that counts is that search's, with four unpaired electrons, and lies 0.77 eV below the state with no net spin from which the search began, which is part of its gain on relaxing.", "With r²SCAN, VASP also relaxed the states that are stable or nearly so in a larger supercell, of 160 atoms whose images lie 13.1 Å apart, and corrected them likewise. That changed their energies by −0.73 eV at +4, −0.47 eV at +3 and −0.19 eV at +2. HSE06 wasn't run in that cell, and its energies at those charges are given the same changes. A still larger cell might move a level by up to as much again, either way. Any other charge takes the change of the nearest one that was repeated.", "As the Fermi level rises through the gap, the defect's charge seems to go from +4 to +3, then +2, then +1, then 0. (+4/+3) lies 0.24 eV above the valence-band top and 3.62 eV below the conduction-band bottom. (+3/+2) lies 1.30 eV above the valence-band top and 2.57 eV below the conduction-band bottom. (+2/+1) isn't settled: at a charge of +1, a further electron may well be held like the one before it, but this method can't show by how much. Whatever that state's energy, the charges +2 and 0 cross 3.68 eV above the valence-band top and 0.19 eV below the conduction-band bottom. (+1/0) isn't settled: at a charge of +1, a further electron may well be held like the one before it, but this method can't show by how much. The charge of 0 may not be stable at all, since the state at a charge of +1 may lie lower. No negative state was found to be stable in the gap.", "Counting from the valence-band top, the study from r²SCAN's energies, in the same gap, has (+4/+3) at 0.42 eV; (+3/+2) at 1.34 eV; (+2/+1) not settled; (+1/0) not settled. Not all of that study's levels are settled.", "At a charge of +4, it has 5 O at 1.79 to 2.14 Å, where Zn had 4 O at 1.98 Å, and one O atom has moved 0.8 Å towards the defect's site. At a charge of +3, with one unpaired electron and 76% of the atoms' spin on one Mo, it has 5 O at 1.80 to 2.14 Å, where Zn had 4 O at 1.98 Å, and lies 0.3 Å off the site, and one O atom has moved 0.8 Å towards the defect's site. At a charge of +2, with two unpaired electrons and 80% of the atoms' spin on one Mo, it has 4 O at 1.90 to 2.04 Å, where Zn had 4 O at 1.98 Å, and lies 0.3 Å off the site. At a charge of 0, with four unpaired electrons and 72% of the atoms' spin on one Mo, it has 4 O at 1.96 to 2.29 Å, where Zn had 4 O at 1.98 Å, and lies 0.4 Å off the site.", "In HSE06 some of the charge is in a band at a charge of +1, so that state is left out.", "The defect's own relaxation in HSE06 gained 0.04 eV at +4, 0.03 eV at +3, 0.03 eV at +2 and 0.86 eV at 0.", "At a charge of +3 the defect can capture an electron from the conduction-band bottom, which frees 2.57 eV. The atoms then move, by 4.0 amu^½ Å in mass-weighted distance, and give 1.07 eV to phonons, so the emission peaks at 1.50 eV. Of that relaxation, 0.36 eV is the correction for the cell's size, mostly for the ions' polarisation beyond it. The motion and its forces are only those within the cell. By the forces that set off that motion, the phonons' mean energy is 84 meV. That makes the band 0.71 eV wide at half its height in the cold, and 0.74 eV at 300 K. The two states' parabolas cross 0.52 eV up, which is the classical barrier to capture without light. Any error in HSE06's gap passes into these energies. Stiff modes rule the phonons' mean energy, and far softer ones the atoms' motion, so that Huang–Rhys factor can't be trusted. This isn't the light of a transition within Mo's own d or f shells, which wasn't calculated. This hybrid's light, as it's calculated here, wasn't checked against measurement.", "Where Mo has a partly filled d or f shell, its levels are less sure, since its starting structures and spins come from semilocal functionals, and a hybrid too can misplace such a shell. No run was made at a negative charge, since the search stops where PBEsol shows no level of the defect's own for more electrons, so such a state isn't ruled out. That near the valence-band top, and at so high a charge, (+4/+3) may not lie in the gap at all, given the error of the correction for the cell's size.", "These further numbers aren't settled. A state at a charge of +1 isn't counted, since some of the charge is in a band. If it is counted, then by HSE06's own states, at +4, +3, +2, +1 and 0, (+2/+1) lies 0.21 eV below the conduction-band bottom, and (+1/0) lies 0.17 eV below the conduction-band bottom. The energy of so spread an electron depends on the cell. At its one k-point, the perfect crystal's lowest empty level lies 0.88 eV above the conduction-band bottom, and the electron gains up to 0.17 eV by exchange with itself.", "HSE06 often makes so wide a gap too narrow, by a few tenths of an eV or, in the widest, by over 2 eV, so levels may lie further from one edge or both than is given, and one just inside the true gap may be missed."], "on DD-RSH-CAM": ["Our DFT code then relaxed the perfect cell and six of the defect's structures in DD-RSH-CAM, on the same lattice. The perfect cell's atoms moved by up to 0.01 Å, which gained 0.01 eV, and the defect's structures were given the same moves beforehand. The valence-band top and the gap of 5.73 eV are DD-RSH-CAM's by our DFT code for the crystal's own cell, whose atoms were relaxed likewise, but on a k-mesh and with its symmetry kept. That widened the gap by 0.01 eV. DD-RSH-CAM's share of exact exchange falls from 100% at short range to 30% at long range, which is the inverse of the crystal's electronic permittivity, and is half way between at 0.3 Å.", "At each structure's end our DFT code searched for a lower electronic state, with the net spin free. The atoms were held in that search, so it can miss a state that is lower only once they have moved. At a charge of 0 the state that counts is that search's, with four unpaired electrons, and lies 0.93 eV below the state with no net spin from which the search began, which is part of its gain on relaxing.", "With r²SCAN, VASP also relaxed the states that are stable or nearly so in a larger supercell, of 160 atoms whose images lie 13.1 Å apart, and corrected them likewise. That changed their energies by −0.73 eV at +4, −0.47 eV at +3 and −0.19 eV at +2. DD-RSH-CAM wasn't run in that cell, and its energies at those charges are given the same changes. A still larger cell might move a level by up to as much again, either way. Any other charge takes the change of the nearest one that was repeated.", "As the Fermi level rises through the gap, the defect's charge seems to go from +4 to +3, then +2, then 0. (+4/+3) lies 1.18 eV above the valence-band top and 4.56 eV below the conduction-band bottom. (+3/+2) lies 2.31 eV above the valence-band top and 3.42 eV below the conduction-band bottom. (+2/0) isn't settled: at a charge of +1, a further electron may well be held like the one before it, but this method can't show by how much. Whatever that state's energy, the charges +2 and 0 cross 4.94 eV above the valence-band top and 0.80 eV below the conduction-band bottom. The charge of 0 may not be stable at all, since the state at a charge of +1 may lie lower. No negative state was found to be stable in the gap.", "Counting from the valence-band top, the study from r²SCAN's energies, in HSE06's gap of 3.9 eV, has (+4/+3) at 0.42 eV; (+3/+2) at 1.34 eV; (+2/+1) not settled; (+1/0) not settled. That puts (+4/+3) 3.44 eV and (+3/+2) 2.52 eV below HSE06's conduction-band bottom. Not all of that study's levels are settled.", "At a charge of +4, it has 5 O at 1.77 to 2.14 Å, where Zn had 4 O at 1.98 Å, and one O atom has moved 0.8 Å towards the defect's site. At a charge of +3, with one unpaired electron and 78% of the atoms' spin on one Mo, it has 5 O at 1.77 to 2.12 Å, where Zn had 4 O at 1.98 Å, and lies 0.3 Å off the site, and one O atom has moved 0.8 Å towards the defect's site. At a charge of +2, with two unpaired electrons and 81% of the atoms' spin on one Mo, it has 4 O at 1.90 to 2.03 Å, where Zn had 4 O at 1.98 Å, and lies 0.3 Å off the site. At a charge of 0, with four unpaired electrons and 77% of the atoms' spin on one Mo, it has 4 O at 2.00 to 2.42 Å, where Zn had 4 O at 1.98 Å, and lies 0.3 Å off the site.", "In DD-RSH-CAM some of the charge is in a band at a charge of +1, so that state is left out.", "The defect's own relaxation in DD-RSH-CAM gained 0.17 eV at +4, 0.11 eV at +3, 0.08 eV at +2 and 1.22 eV at 0.", "At a charge of +3 the defect can capture an electron from the conduction-band bottom, which frees 3.42 eV. The atoms then move, by 4.3 amu^½ Å in mass-weighted distance, and give 1.20 eV to phonons, so the emission peaks at 2.22 eV. Of that relaxation, 0.37 eV is the correction for the cell's size, mostly for the ions' polarisation beyond it. The motion and its forces are only those within the cell. By the forces that set off that motion, the phonons' mean energy is 94 meV. That makes the band 0.79 eV wide at half its height in the cold, and 0.81 eV at 300 K. The two states' parabolas cross 1.0 eV up, which is the classical barrier to capture without light. Any error in DD-RSH-CAM's gap passes into these energies. Stiff modes rule the phonons' mean energy, and far softer ones the atoms' motion, so that Huang–Rhys factor can't be trusted. This isn't the light of a transition within Mo's own d or f shells, which wasn't calculated. This hybrid's light, as it's calculated here, wasn't checked against measurement.", "Where Mo has a partly filled d or f shell, its levels are less sure, since its starting structures and spins come from semilocal functionals, and a hybrid too can misplace such a shell. No run was made at a negative charge, since the search stops where PBEsol shows no level of the defect's own for more electrons, so such a state isn't ruled out.", "These further numbers aren't settled. A state at a charge of +1 isn't counted, since some of the charge is in a band. Another state at a charge of 0 isn't counted, since a carrier is held only weakly or loosely, and a distortion that wasn't calculated might trap it. If they are counted, then by DD-RSH-CAM's own states, at +4, +3, +2, +1 and 0, the metastable (+2/+1) lies 0.64 eV below the conduction-band bottom, and the uncounted state at a charge of 0 misses being stable by 0.69 eV. The energy of so spread an electron depends on the cell. At its one k-point, the perfect crystal's lowest empty level lies 0.90 eV above the conduction-band bottom, and the electron gains up to 0.57 eV by exchange with itself.", "In our tests on oxides of Zn, Cd or main-group metals, DD-RSH-CAM's gap was usually wider than the measured one, in nine of them by 0.7 eV on average. So this gap may be too wide, and levels may lie nearer one edge or both than is given."]}, "run_times": ["HSE06 single point, with a search for lower states, in our DFT code, 2 runs (64 atoms): 159 to 422 s each on 8 vCPUs (AMD EPYC, Intel Xeon).", "HSE06 relaxation, with a search for lower states, in our DFT code, 7 runs (64 atoms): 133 to 2,206 s each on 8 vCPUs (AMD EPYC, Intel Xeon).", "HSE06 band edges of the host in our DFT code (8 atoms): 12 s on 16 vCPUs (AMD EPYC).", "HSE06 relaxation of the host's own cell in our DFT code (8 atoms): 16 s on 8 vCPUs (AMD EPYC).", "HSE06 band edges of the host in our DFT code (8 atoms): 24 s on 8 vCPUs (AMD EPYC).", "DD-RSH-CAM single point, with a search for lower states, in our DFT code, 2 runs (64 atoms): 240 to 387 s each on 8 vCPUs (AMD EPYC).", "DD-RSH-CAM relaxation, with a search for lower states, in our DFT code, 7 runs (64 atoms): 191 to 2,604 s each on 8 vCPUs (AMD EPYC).", "DD-RSH-CAM band edges of the host in our DFT code (8 atoms): 14 s on 16 vCPUs (AMD EPYC).", "DD-RSH-CAM relaxation of the host's own cell in our DFT code (8 atoms): 81 s on 8 vCPUs (Intel Xeon).", "DD-RSH-CAM band edges of the host in our DFT code (8 atoms): 54 s on 8 vCPUs (Intel Xeon).", "HSE06 single point of a reference in our DFT code, 2 runs (1 to 2 atoms): 21 to 28 s each on 8 vCPUs (AMD EPYC).", "r²SCAN single point, with a search for lower states, in our DFT code, 4 runs (64 atoms): 26 to 55 s each on 8 vCPUs (AMD EPYC).", "r²SCAN single point of a reference in our DFT code, 2 runs (1 to 2 atoms): 4 to 6 s each on 8 vCPUs (AMD EPYC).", "G₀W₀ of the host in our DFT code (8 atoms): 10 s on 16 vCPUs (AMD EPYC).", "G₀W₀ of a doped supercell in our DFT code (64 atoms): 34 s on 16 vCPUs (AMD EPYC)."]}